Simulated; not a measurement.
{"formula": "Ba6PtAu2S", "space_group": "R3", "property": "plasma frequency and Fermi velocity", "method": {"name": "r²SCAN", "program": "The DFT code and BoltzTraP2 26.3.1", "known_error": "In our tests on 28 metals, its plasma frequencies missed the measured ones by 13% in the median and were mostly too high, most of all in the magnets Fe and FeSn, at 1.7 and 2.6 times the measured."}, "notes": ["BoltzTraP2 interpolated the bands from 2036 irreducible k-points. The sums over the Fermi surface are at 300 K, without spin–orbit coupling. The plasma frequency is Drude's, unscreened. All electrons are taken to have one mean free path λ, which isn't calculated. Correlations that make electrons heavier are left out."], "values": {"plasma_frequency_eV": 1.17, "rms_fermi_velocity_1e5_m_per_s": 2.18, "resistivity_times_mean_free_path_1e-16_ohm_m2": 83.1, "lowest_plasma_frequency_eV": 1.1, "highest_plasma_frequency_eV": 1.31, "resistivity_times_mean_free_path_along_best_axis_1e-16_ohm_m2": 69.3, "resistivity_times_mean_free_path_along_worst_axis_1e-16_ohm_m2": 92.3}, "structure": {"cell": {"a": 8.015, "c": 22.561}, "sites": [["Ba", "9b", 0.011, 0.3658, 0], ["Ba", "9b", 0.01, 0.6451, 0.5021], ["Pt", "3a", 0, 0, 0.2458], ["Au", "3a", 0, 0, 0.4301], ["Au", "3a", 0, 0, 0.9323], ["S", "3a", 0, 0, 0.745]], "relaxed_in": "r²SCAN", "starting_structure": "a calculated one from the Alexandria database"}, "ground_state": {"method": "r²SCAN", "program": "dft", "energy_above_hull_meV_per_atom": 71, "magnetic_order": "none"}, "notes_on_the_results": {"notes": ["The plasma frequency is 1.10 eV in the ab plane and 1.31 along c, with a root mean square of 1.17. On their own k-mesh, these sums have 0.47 states per eV and atom at the Fermi level.", "The resistivity times λ is 92.3 × 10⁻¹⁶ Ω m² in the ab plane and 69.3 along c, with a harmonic mean of 83.1."]}, "run_times": {"this_property": ["r²SCAN single point with band energies, 10 runs (10 atoms, 5×5×5 k-mesh): from 17 s (bands at 36 k-points) to 2.7 min (bands at 1,018 k-points) on 16 vCPUs (Intel Xeon), summing to 12 min.", "BoltzTraP2, band interpolation and Boltzmann transport, 5 runs (10 atoms, 5 bands): from 2 s (36 irreducible k-points) to 19 s (2,036 irreducible k-points) on 4 vCPUs (Intel Xeon), summing to 28 s.", "Together these used 3.1 vCPU-hours."]}}